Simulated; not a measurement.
{"formula": "SrMgNiH4", "space_group": "P2_13", "property": "Raman spectrum", "method": {"name": "harmonic modes at Γ, from force constants, Born charges and Raman tensors by perturbation theory in r²SCAN, with Placzek's formula for a powder's areas at 532 nm and 300 K, off resonance", "program": "The DFT code, with our own scripts for the modes, their symmetries and their areas", "known_error": "In our tests on 40 insulators, half of 110 measured Raman lines were met within 1.4%, and nine in ten within 7%; the line of largest area was the one that is measured strongest in 8 of 10 crystals (whose spectra we took from memory), and no efficiency was set against a measured one."}, "notes": ["Strongest means of largest area. Widths aren't calculated, and a narrow line may stand taller.", "Only a few kinds of bond are examined in naming a mode's motion, so it may also stretch others.", "Polar modes are given at their transverse frequencies, with only the Raman area that is scattered within about 15 cm⁻¹ of those. Their longitudinal and oblique waves scatter at other frequencies, and are left out of the lines, the total and the shares.", "Stability away from Γ wasn't calculated.", "The remaining notes are on the crystal's structure and ground state.", "The gap in r²SCAN is typically 20 to 30% too narrow, by our tests."], "caution": "Some of these results are doubtful; see the notes after them.", "structure": {"cell": {"a": 6.873}, "sites": [["Sr", "4a", 0.337, 0.337, 0.337], ["Mg", "4a", 0.652, 0.652, 0.652], ["Ni", "4a", 0.0612, 0.0612, 0.0612], ["H", "4a", 0.9279, 0.9279, 0.9279], ["H", "12b", 0.0398, 0.5816, 0.2337]], "relaxed_in": "r²SCAN", "starting_structure": "a measured one, of the deuterated compound, from the Crystallography Open Database"}, "values": {"lines_allowed_by_symmetry": 34, "strongest_line_cm-1": 515, "strongest_line_percent_of_area": 22, "strongest_line_efficiency_1e-9_per_cm_per_sr": 1500, "total_efficiency_1e-9_per_cm_per_sr": 6600, "lines": [{"frequency_cm-1": 61, "symmetry": "A", "area_percent_of_strongest": 83, "kinetic_energy_and_motion": "Sr 99%"}, {"frequency_cm-1": 77, "symmetry": "T", "area_percent_of_strongest": 18, "kinetic_energy_and_motion": "Sr 83%"}, {"frequency_cm-1": 109, "symmetry": "E", "area_percent_of_strongest": 11, "kinetic_energy_and_motion": "Sr 97%"}, {"frequency_cm-1": 116, "symmetry": "T", "area_percent_of_strongest": 16, "kinetic_energy_and_motion": "Sr 82%"}, {"frequency_cm-1": 121, "symmetry": "A", "area_percent_of_strongest": 19, "kinetic_energy_and_motion": "Ni 88%; shifts NiH₄ groups"}, {"frequency_cm-1": 133, "symmetry": "T", "area_percent_of_strongest": 3, "kinetic_energy_and_motion": "Sr 60%, Ni 29%"}, {"frequency_cm-1": 143, "symmetry": "E", "area_percent_of_strongest": 5, "kinetic_energy_and_motion": "Ni 82%; shifts NiH₄ groups"}, {"frequency_cm-1": 154, "symmetry": "T", "area_percent_of_strongest": 1, "kinetic_energy_and_motion": "Ni 80%; shifts NiH₄ groups"}, {"frequency_cm-1": 185, "symmetry": "A", "area_percent_of_strongest": 9, "kinetic_energy_and_motion": "Mg 90%"}, {"frequency_cm-1": 193, "symmetry": "T", "area_percent_of_strongest": 9, "kinetic_energy_and_motion": "Ni 91%; shifts NiH₄ groups"}, {"frequency_cm-1": 226, "symmetry": "T", "area_percent_of_strongest": 9, "kinetic_energy_and_motion": "Mg 78%"}, {"frequency_cm-1": 280, "symmetry": "T", "area_percent_of_strongest": "<1", "kinetic_energy_and_motion": "Mg 81%, Ni 17%"}, {"frequency_cm-1": 286, "symmetry": "E", "area_percent_of_strongest": "<1", "kinetic_energy_and_motion": "Mg 83%, Ni 15%"}, {"frequency_cm-1": 309, "symmetry": "T", "area_percent_of_strongest": 7, "kinetic_energy_and_motion": "Mg 92%"}, {"frequency_cm-1": 439, "symmetry": "T", "area_percent_of_strongest": 15, "kinetic_energy_and_motion": "H 99%; turns NiH₄ groups"}, {"frequency_cm-1": 475, "symmetry": "T", "area_percent_of_strongest": 5, "kinetic_energy_and_motion": "H 99%; turns NiH₄ groups"}, {"frequency_cm-1": 482, "symmetry": "E", "area_percent_of_strongest": 17, "kinetic_energy_and_motion": "H 99%; turns NiH₄ groups"}, {"frequency_cm-1": 515, "symmetry": "T", "area_percent_of_strongest": 100, "kinetic_energy_and_motion": "H 98%; bends NiH₄ groups"}, {"frequency_cm-1": 541, "symmetry": "A", "area_percent_of_strongest": "<1", "kinetic_energy_and_motion": "H 98%; bends NiH₄ groups"}, {"frequency_cm-1": 707, "symmetry": "T", "area_percent_of_strongest": "<1", "kinetic_energy_and_motion": "H 99%; turns NiH₄ groups"}, {"frequency_cm-1": 766, "symmetry": "T", "area_percent_of_strongest": 2, "kinetic_energy_and_motion": "H 99%; bends NiH₄ groups"}, {"frequency_cm-1": 771, "symmetry": "E", "area_percent_of_strongest": 18, "kinetic_energy_and_motion": "H 99%; bends NiH₄ groups"}, {"frequency_cm-1": 778, "symmetry": "A", "area_percent_of_strongest": 1, "kinetic_energy_and_motion": "H 99%; turns NiH₄ groups"}, {"frequency_cm-1": 788, "symmetry": "T", "area_percent_of_strongest": 63, "kinetic_energy_and_motion": "H 100%; bends NiH₄ groups"}, {"frequency_cm-1": 796, "symmetry": "T", "area_percent_of_strongest": 2, "kinetic_energy_and_motion": "H 99%; bends NiH₄ groups"}, {"frequency_cm-1": 806, "symmetry": "T", "area_percent_of_strongest": "<1", "kinetic_energy_and_motion": "H 99%; bends NiH₄ groups"}, {"frequency_cm-1": 808, "symmetry": "E", "area_percent_of_strongest": 14, "kinetic_energy_and_motion": "H 99%; bends NiH₄ groups"}, {"frequency_cm-1": 1500, "symmetry": "A", "area_percent_of_strongest": 4, "kinetic_energy_and_motion": "H 99%; stretches Ni–H antisymmetrically"}, {"frequency_cm-1": 1503, "symmetry": "T", "area_percent_of_strongest": "<1", "kinetic_energy_and_motion": "H 99%; stretches Ni–H antisymmetrically"}, {"frequency_cm-1": 1552, "symmetry": "E", "area_percent_of_strongest": 4, "kinetic_energy_and_motion": "H 99%; stretches Ni–H antisymmetrically"}, {"frequency_cm-1": 1558, "symmetry": "T", "area_percent_of_strongest": 3, "kinetic_energy_and_motion": "H 99%; stretches Ni–H antisymmetrically"}, {"frequency_cm-1": 1565, "symmetry": "T", "area_percent_of_strongest": 7, "kinetic_energy_and_motion": "H 99%; stretches Ni–H antisymmetrically"}, {"frequency_cm-1": 1602, "symmetry": "T", "area_percent_of_strongest": 2, "kinetic_energy_and_motion": "H 100%; stretches Ni–H symmetrically"}, {"frequency_cm-1": 1615, "symmetry": "A", "area_percent_of_strongest": "<1", "kinetic_energy_and_motion": "H 100%; stretches Ni–H symmetrically"}], "optical_modes_by_where_symmetry_allows_them": {"Raman": "7A + 7E", "Raman and infrared": "20T"}, "mean_electronic_permittivity": 6.35}, "ground_state": {"method": "r²SCAN", "program": "dft", "energy_above_hull_meV_per_atom": 0, "magnetic_order": "none"}, "notes_on_the_results": {"notes": ["The line at 61 cm⁻¹ is 83% as strong as the strongest, so a small error could make them change places.", "For the three strongest lines, the sites with at least 15% of the kinetic energy are: H2 (97%) in the T line at 515 cm⁻¹; Sr (99%) in the A line at 61 cm⁻¹; H1 (85%) and H2 (15%) in the T line at 788 cm⁻¹. An element's sites are numbered in the structure's order.", "With a least direct gap of only 2.20 eV in r²SCAN, the Raman strengths are rough, and in our test a gap of 1.2 eV gave ZnO the wrong strongest line. They grow fast as a gap narrows, so any error in the gap shows in them, and a laser of 2.33 eV that is near the real gap, or above it, gives other strengths, by resonance."]}, "run_times": {"this_property": ["r²SCAN DFPT Γ-point phonons, permittivity and Born charges with their ground state (28 atoms, 54 k-points, further k-points of its own for the field's response): 38 s on 16 vCPUs (AMD EPYC).", "r²SCAN DFPT Raman tensors and χ⁽²⁾ with their ground state (28 atoms, 4×4×4 k-mesh, further k-points of its own for the field's response): 90 s on 16 vCPUs (AMD EPYC).", "Together these used 34 vCPU-minutes."]}}